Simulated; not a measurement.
{"formula": "Ag3BrCl4", "space_group": "Cc", "property": "relaxed structure and formation energy", "method": {"name": "r²SCAN+rVV10", "program": "dft", "known_error": "On compounds with a large volume per atom in our tests, it missed measured formation enthalpies by 0.06 eV per atom and volumes by 1.7% on average. Its competing phases and elements may have used any of our builds. Put on one zero, their energies agreed within 0.13 meV per atom in nine of ten, but about one magnetic run in fifty ended in another state."}, "notes": ["A learned potential took the relaxation's first steps, and DFT finished it. No distortion of lower symmetry was looked for, except any that an order of spins or orbitals brings, so the crystal may be unstable against one.", "The hull is built from a list of measured and predicted phases of these elements, in the same method. Most of those were relaxed by a learned potential and then loosely by DFT, which in a few left the potential's cell as it was.", "In our tests the cohesive energies of 22 transition metals missed by 0.4 eV per atom on average, and a compound carries its elements' errors in proportion.", "A label such as Ag1 counts that element's sites, in the structure's order.", "The formation energy is relative to fcc Ag, solid Br₂ and Cl₂ molecules.", "Our list of phases has no other structure of this formula, so none was compared.", "r²SCAN+rVV10 can choose the wrong magnetic order, or give one to a crystal that really has none."], "caution": "Some of these results are doubtful; see the notes after them.", "structure": {"cell": {"a": 12.562, "b": 6.516, "c": 10.336, "beta": 112.89}, "sites": [["Ag", "4a", 0, -0.0003, 0], ["Ag", "4a", 0.1024, 0.4852, 0.6948], ["Ag", "4a", 0.3863, -0.0007, 0.2953], ["Br", "4a", 0.2993, 0.3417, 0.3477], ["Cl", "4a", 0.0825, 0.3145, 0.9426], ["Cl", "4a", 0.1917, 0.151, 0.649], ["Cl", "4a", 0.4056, 0.1934, 0.0486], ["Cl", "4a", 0.4975, 0.289, 0.7476]], "relaxed_in": "r²SCAN+rVV10", "before_relaxation": {"source": "a calculated one from the Alexandria database", "space_group": "Cc", "cell": {"a": 13.006, "b": 6.695, "c": 11.153, "beta": 115.04}, "sites": [["Ag", "4a", 0, 0.0054, 0], ["Ag", "4a", 0.1013, 0.4786, 0.6901], ["Ag", "4a", 0.3824, 0.0074, 0.2956], ["Br", "4a", 0.2982, 0.3586, 0.3346], ["Cl", "4a", 0.0743, 0.3092, 0.9436], ["Cl", "4a", 0.1896, 0.151, 0.6594], ["Cl", "4a", 0.4158, 0.1999, 0.044], ["Cl", "4a", 0.4973, 0.2561, 0.7405]]}}, "values": {"formation_energy_eV_per_atom": -0.547, "energy_above_hull_meV_per_atom": 31, "cohesive_energy_eV_per_atom": 2.58, "band_gap_eV": 0.08, "gap_is_direct": false, "least_direct_gap_eV": 0.16, "density_g_per_cm3": 4.65, "volume_Å3_per_atom": 24.36, "magnetic_order": "antiferromagnetic", "kind_of_order_is_decided_in_this_method": true, "net_moment_μB_per_formula_unit": 0.0, "dimensions_of_bonding": 3, "is_polar": true, "nearest_neighbours_Å": {"Ag–Cl": 2.47, "Ag–Br": 2.61}, "neighbours": {"Ag1": "5 Cl (3 at 2.47 to 2.50 and 2 at 2.92 to 2.94 Å) and 1 Br at 2.61 Å [AgCl₅Br octahedron, uneven bonds, angles 86 to 95°]", "Ag2 and Ag3": "5 Cl at 2.50 to 2.94 Å and 1 Br at 2.62 to 2.63 Å [AgCl₅Br octahedron, uneven bonds, angles 82 to 96°]", "Br": "3 Ag (1 at 2.61, 1 at 2.62 and 1 at 2.63 Å)", "Cl1 and Cl3": "4 Ag at 2.47 to 2.94 Å", "Cl2": "3 Ag (1 at 2.50, 1 at 2.52 and 1 at 2.58 Å)", "Cl4": "4 Ag (2 at 2.50 to 2.55 and 2 at 2.92 to 2.94 Å, the nearest two 80° apart)"}, "shortest_distances_of_other_pairs_Å": {"Ag–Ag": 3.26}, "lowest_mixture_of_other_formulas": [{"formula": "Ag3Cl4", "space_group": "P-1", "share_of_atoms": 0.875, "formation_energy_eV_per_atom": -0.66, "structure_is_by_analogy": true}, {"formula": "Br2", "share_of_atoms": 0.125}], "energy_above_that_mixture_meV_per_atom": 31}, "notes_on_the_results": {"notes": ["Through its 1 Br and 5 Cl, Ag1 shares edges with 4 Ag, and corners with 8 Ag (Ag–Cl/Br–Ag 124 to 137°). Through their 1 Br and 5 Cl, Ag2 and Ag3 each share a face with 1 Ag, edges with 3 Ag, and corners with 7 Ag (Ag–Cl/Br–Ag 127 to 137°).", "The band gap is indirect, from a point near k = (0.25, 0, −0.05) to a point near k = (0.39, 0.57, −0.24). The least direct gap lies at a point near k = (0.46, 0.38, −0.59). Here k is in the reciprocal axes of the conventional cell.", "In r²SCAN+rVV10, a gap as narrow as this crystal's is often half the real one, or less."]}, "run_times": {"relaxation_and_ground_state": ["The learned potential PET-MAD, first guess at the structure, which DFT may not use (16 atoms): 17 s on 4 vCPUs (AMD EPYC).", "r²SCAN+rVV10 single point, 40 runs: from 11 s (16 atoms, 64 k-points, light settings) to 3.3 min (16 atoms, 240 k-points, spin-polarised) on 16 vCPUs, summing to 27 min.", "r²SCAN+rVV10 relaxation, 3 runs (16 atoms, spin-polarised): from 65 s to 2.1 min (both of those: 98 k-points, 5 steps) on 16 vCPUs (Intel Xeon), summing to 4.5 min.", "r²SCAN+rVV10 single point with band energies, 3 runs (16 atoms, 240 k-points, spin-polarised): from 2.5 min (bands at 89 k-points) to 3.3 min (bands at 196 k-points) on 16 vCPUs (Intel Xeon), summing to 8.4 min.", "Together these used 11 vCPU-hours."]}}